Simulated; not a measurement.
{"formula": "Ag2MgGeO4", "space_group": "I-4", "property": "point defect", "of": {"defect": "N on O's site"}, "method": {"name": "r²SCAN supercell at one k-point, searched from several starting structures in PBEsol, corrected for its size, and set against HSE06's band edges", "program": "VASP 6.6.1, with our DFT code for the band edges and the permittivity, and pydefect 0.10.1 for the correction", "known_error": "Twenty-four acceptors' levels were 0.26 eV from measured ones on average, and mostly too deep; formation energies were 0.5 eV off for Schottky and Frenkel pairs, nearly all in halides, and a like calculation of neutral oxygen vacancies was 0.8 eV off."}, "notes": ["Charges from +1 to −1 were calculated, in a supercell of 64 atoms whose images lie 10.1 Å apart. There, at one mean-value k-point, away from Γ, VASP relaxed nine defect structures with PBEsol, and then, with r²SCAN, the best at each charge that the defect held. A relaxation stops, often at its first step in the second functional, once it is predicted to gain under 4 meV more in the first or 8 meV in the second, and that gain is counted. One that runs out of steps may have up to 50 meV left. The size correction (after Kumagai and Oba) uses a static permittivity of 8.4 to 12.4 by axis.", "The remaining notes are on the crystal's structure and ground state.", "r²SCAN puts Cu's and Ag's filled d levels too high, so such a compound's gap is typically 0.8 to 1.5 eV too narrow, and can close."], "caution": "Some of these results are doubtful; see the notes after them.", "structure": {"cell": {"a": 5.054, "c": 8.599}, "sites": [["Ag", "2a", 0, 0, 0], ["Ag", "2c", 0, 0.5, 0.25], ["Mg", "2b", 0, 0, 0.5], ["Ge", "2d", 0, 0.5, 0.75], ["O", "8g", 0.1624, 0.2665, 0.6324]], "relaxed_in": "r²SCAN", "starting_structure": "a calculated one from the Alexandria database"}, "values": {"host_band_gap_eV": 1.98, "stable_charges": [1, 0, -1], "transition_levels": [{"charges": "+1/0", "above_valence_band_eV": 0.71, "below_conduction_band_eV": 1.27}, {"charges": "0/-1", "above_valence_band_eV": 1.85, "below_conduction_band_eV": 0.13}], "formation_energy_with_fermi_level_at_valence_band_top_eV": {"+1": 4.07, "0": 4.78, "-1": 6.63}, "formation_energy_with_fermi_level_in_mid_gap_eV": 4.78, "growth_for_these_energies": {"chemical_potentials_from_elements_at_0_K_eV": {"N": -1.03, "O": -0.34}, "in_equilibrium_with": ["the phases into which the crystal would decompose, in its place", "N₂ gas at 1000 K and 1 bar", "solid Ag₄GeO₄ (structure by analogy)", "solid Mg₂GeO₄ from the Materials Project", "solid Ag₅GeO₄ from the Materials Project", "solid MgGeO₃ from the Materials Project"]}, "unpaired_electrons": {"+1": 0, "0": 1, "-1": 0}}, "ground_state": {"method": "r²SCAN", "program": "our DFT code", "energy_above_hull_meV_per_atom": 42, "magnetic_order": "none"}, "notes_on_the_results": {"notes": ["Aligned by the mean electrostatic potential, HSE06's valence-band top lies 0.87 eV below r²SCAN's, and its conduction-band bottom 0.34 eV above r²SCAN's, whose gap is 0.78 eV with the supercell's settings. Unless it is said below, a deep level stays put while those edges move, so its depth changes by that edge's shift.", "At a charge of −1, it has 1 Ge at 1.79 Å, 1 Mg at 1.98 Å and 2 Ag at 2.16 Å, where O had 1 Ge at 1.76 Å, 1 Mg at 1.95 Å and 1 Ag at 2.37 Å. At a charge of 0, with one unpaired electron and 80% of the atoms' spin on one N and two Ag, it has 1 Ge at 1.84 Å, 1 Mg at 2.02 Å and 2 Ag at 2.14 Å, where O had 1 Ge at 1.76 Å, 1 Mg at 1.95 Å and 1 Ag at 2.37 Å. At a charge of +1, it has 1 Ge at 1.86 Å, 1 Mg at 2.06 Å and 2 Ag at 2.09 Å, where O had 1 Ge at 1.76 Å, 1 Mg at 1.95 Å and 1 Ag at 2.37 Å.", "By these energies the crystal can't form from O₂ at 1000 K and 1 bar (−1.10 eV for O), so, of the growths that its competing phases allow, the one that needs the least of that gas is taken, whether or not it is the best. These energies put the crystal 42 meV per atom above its competing phases of other formulas, so it is taken as level with them, which narrows the chemical potentials' range or fixes them.", "The level (+1/0) lies inside r²SCAN's own valence band, and would leave the gap if it moved with that edge to HSE06's. The level (0/−1) lies inside r²SCAN's own conduction band, and would leave the gap if it moved with that edge to HSE06's. By this method, the last hole at a charge of +1 is bound hardly more deeply, if at all, than one that traps itself in the perfect crystal, which gains 0.56 eV with its self-interaction avoided. So it may belong or pass to the host, and that charge may not be stable. Only the nearest neighbours are listed, so longer bonds may be left out."]}, "run_times": {"this_property": ["Our DFT code, r²SCAN single point (8 atoms, 75 k-points): 3 s on 4 vCPUs (AMD EPYC 9R05).", "Our DFT code, HSE06 single point with band energies (8 atoms, 128 k-points, bands at 1 k-point): 35 s on 16 vCPUs (Intel Xeon).", "Our DFT code, r²SCAN single point with band energies (8 atoms, 6×6×6 k-mesh, bands at 4 k-points): 6 s on 4 vCPUs (Intel Xeon 6975P-C).", "Our DFT code, r²SCAN DFPT Γ-point phonons, permittivity and Born charges with their ground state (8 atoms, 6×6×6 k-mesh, further k-points of its own for the field's response): 1.9 min on 4 vCPUs (AMD EPYC 9R45).", "pydefect, finite-size charge corrections, 14 runs: 2 to 3 s each on 4 vCPUs (AMD EPYC), summing to 35 s.", "Its runs, timed or not, include those on the perfect crystal, and any on an element, but not those behind its hull of competing phases."]}}